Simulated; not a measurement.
{"formula": "Au2SCl2", "space_group": "P-1", "property": "refractive index and optical absorption", "method": {"name": "r²SCAN+rVV10 by independent particles, moved to HSE06's gap, without excitons, local fields, phonons or spin–orbit coupling", "program": "dft", "known_error": "In our tests on 54 crystals with direct gaps over 1.2 eV, it missed the refractive index measured below the gap by 3% on average, while Abbe numbers were about a quarter too high, and absorption near the edge was often only half the measured."}, "notes": ["Local fields would lower the index and the absorption most for light polarised perpendicular to its layers. In our tests on four layered semiconductors, that index less the one within the layers was 0.2 to 0.6 too high, so a large birefringence may be half the real one, and a small one many times too small or of the wrong sign. If p, d or f levels of Au form a band edge, spin–orbit coupling mixes them, which can brighten a weak or forbidden transition, though not one that parity forbids.", "Coordinates of k are in the reciprocal axes of the conventional cell."], "caution": "The crystal's structure or ground state is in some doubt; see the notes after the results.", "structure": {"cell": {"a": 3.554, "b": 7.143, "c": 9.097, "alpha": 83.76, "beta": 78.68, "gamma": 79.69}, "sites": [["Au", "2i", 0.0806, 0.3658, 0.3312], ["Au", "2i", 0.2347, 0.7427, 0.9946], ["S", "2i", 0.4037, 0.5061, 0.8274], ["Cl", "2i", 0.0622, 0.9616, 0.1816], ["Cl", "2i", 0.4242, 0.7637, 0.5023]], "relaxed_in": "r²SCAN+rVV10", "starting_structure": "a calculated one from the Alexandria database"}, "values": {"refractive_index_at_long_wavelengths": 3.59, "electronic_permittivity": 14.1, "refractive_index_at_589_nm": 1.99, "refractive_index_at_589_nm_by_polarisation": {"at 46° from a": 1.31, "at 29° from b": 2.16, "at 38° from c": 2.51}, "birefringence_at_long_wavelengths": 2.532, "birefringence_at_589_nm": 1.207, "abbe_number": null, "onset_of_direct_absorption_at_1_per_μm_eV": 1.22, "onset_above_band_gap_eV": 0.73, "onset_of_direct_absorption_at_10_per_μm_eV": 1.33, "direct_absorption_at_589_nm_per_μm": 51, "efficiency_of_an_ideal_solar_cell_0.5_μm_thick_by_direct_absorption_percent": 8.0}, "ground_state": {"method": "r²SCAN+rVV10", "program": "dft", "energy_above_hull_meV_per_atom": 0, "magnetic_order": "none"}, "notes_on_the_results": {"notes": ["Every transition is moved up by 0.32 eV, which makes the least direct gap 1.21 eV, as in HSE06. The band gap in HSE06 is 0.49 eV, and without phonons nothing is absorbed between the two.", "The transition across r²SCAN+rVV10's least direct gap, at a point near k = (0.09, −0.02, 0.15), is weak: its Kane energy 2|p|²/m is 0.47 eV, as a mean over polarisations. No transition at that point up to 3.0 eV higher has a mean Kane energy of 1 eV.", "The polarisations' onsets lie close together: their spread, from where one reaches 1 per μm to where all do, is 0.06 eV.", "Up to 8 eV, the mean ε₂, smoothed by 0.1 eV, has peaks of 35 at 1.7 eV, 5.2 at 2.8 eV and 7.6 at 6.3 eV.", "Light of 589 nm lies above the direct gap, so the index there is the real part of a complex one, which we haven't tested and which can change fast with the wavelength. The mean index doesn't rise from 656 nm to 486, where it is 2.66 and 2.25, so it has no Abbe number.", "The mean indices, the absorption, its onsets and the efficiency are from n and k averaged over the three principal polarisations, whose permittivities are the eigenvalues of the complex tensor. The electronic permittivity is the mean of those eigenvalues in the static limit, and so needn't be the mean index squared. At 589 nm the three polarisations have indices of 1.31, 2.17 and 2.50, and coefficients 4πk/λ of 140, 5.3 and 7.4 per μm. The principal polarisations aren't all linear here, so their indices differ from those of linear ones, which give the birefringence. Where the polarisations differ much, a real film or powder can be far from their mean, depending on its grains' size and orientation. For the first polarisation, ε₁ is negative, and a flat face would reflect 89% of the light, so the coefficient says how fast light dies away inside the crystal, and not how much of a beam is absorbed. Strong transitions at lower photon energies push at least one polarisation's ε₁ near or below zero there. Local fields and those transitions' lifetimes would move and weaken that resonance, so the values at this wavelength are only rough.", "Sunlight (AM1.5G) offers 66.8 mA/cm² above the band gap of 0.49 eV, of which a film 500 nm thick on a mirror, with no reflection at its front, absorbs 38.9 by direct transitions. With only the radiative loss of a perfect absorber with that gap, a film's efficiency would be 8.0%. With so indirect a gap a real film also absorbs with a phonon's help, as silicon does, and could be far more efficient.", "The onsets share the error of HSE06's gap. In our tests on 27 semiconductors to which it gave under 1 eV, HSE06 missed the measured gap by 0.2 eV on average.", "The remaining notes are on the crystal's structure and ground state.", "In r²SCAN+rVV10, a gap as narrow as this crystal's is often half the real one, or less."]}, "run_times": {"this_property": ["HSE06 single point with band energies (10 atoms, 96 k-points, bands at 8 k-points): 20 s on 16 vCPUs (AMD EPYC).", "r²SCAN+rVV10 single point with independent-particle optics (10 atoms, 162 k-points, 101 bands, k·p interpolation between the k-points): 28 s on 16 vCPUs (AMD EPYC).", "r²SCAN+rVV10 single point with independent-particle optics (10 atoms, 162 k-points, 1 k-point for the optics, 15 empty bands): 11 s on 16 vCPUs (AMD EPYC).", "Together these used 16 vCPU-minutes."]}}